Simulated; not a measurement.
{"formula": "Mg7Rh", "space_group": "R-3m", "property": "Bader charges", "method": {"name": "r²SCAN, with Bader's analysis of the density", "program": "our DFT code", "known_error": "In our tests on over 100 crystals, our DFT code's and VASP's mean charges of an element differed by 0.01 e in the median, and by about 0.3 e at most, in perchlorates, where our DFT code's match a calculation with all the electrons."}, "notes": ["Sites are numbered by element in the order of the structure's list, and are given only where an element's atoms differ by 0.05 e or more.", "A Bader charge is not an oxidation state: in a salt it's usually smaller, and in an alloy it also counts how the atoms share the space.", "Our own script averages the atoms' charges, and gives any maximum of the density on a bond between two like atoms of a non-metal or metalloid to those atoms.", "Electrons between the atoms, as in an electride, count as an atom's unless the density has a maximum there."], "structure": {"cell": {"a": 4.787, "c": 23.647}, "sites": [["Mg", "3a", 0, 0, 0], ["Mg", "6c", 0, 0, 0.1315], ["Mg", "6c", 0, 0, 0.2494], ["Mg", "6c", 0, 0, 0.3844], ["Rh", "3b", 0, 0, 0.5]], "relaxed_in": "r²SCAN", "starting_structure": "a calculated one from the Alexandria database"}, "values": {"mean_charges_e": {"Mg": 0.83, "Rh": -5.8}, "charges_of_unlike_sites_e": {"Mg1": -0.84, "Mg2": 1.44, "Mg3": 0.92, "Mg4": 0.95}, "mean_basin_volumes_Å3": {"Mg": 13.1, "Rh": 64.7}}, "ground_state": {"method": "r²SCAN", "program": "our DFT code", "energy_above_hull_meV_per_atom": 90, "magnetic_order": "none"}, "run_times": {"this_property": ["Our DFT code, r²SCAN single point with Bader charges (8 atoms, 784 k-points): 33 s on 4 vCPUs (Intel Xeon)."]}}